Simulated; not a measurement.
{"formula": "FeNi2Pt", "space_group": "P4/mmm", "property": "electric field gradients and quadrupole couplings", "method": {"name": "r²SCAN", "program": "our DFT code", "known_error": "These runs use our DFT code's usual PAW data, as the ground state did."}, "notes": ["The gradients are for atoms at rest. Vzz is the tensor's principal value of largest size. A coupling is the size of eQVzz/h, for the isotope's tabulated quadrupole moment Q (Stone, IAEA, INDC(NDS)-0833, 2021).", "Spin–orbit coupling is left out, which can move the gradients at and beside Pt. In our tests it moved some heavy elements' by next to nothing, and Bi's in Bi₂Se₃ by over half.", "We haven't compared a gradient at Pt with measurement, so the known error doesn't cover it.", "The gradients are those of the magnetic state, whose order, uneven filling of the orbitals or slight distortion can give a site a gradient or an asymmetry that the structure's symmetry forbids. Where it makes a site's atoms differ, the largest is given. An NQR line leaves out the hyperfine field of that order, which would split it.", "The remaining notes are on the crystal's structure and ground state.", "r²SCAN can give a metal moments that are too large, or that the real one lacks, and can choose the wrong order."], "caution": "Some of these results are doubtful; see the notes after them.", "structure": {"cell": {"a": 3.66, "c": 3.66}, "sites": [["Fe", "1a", 0, 0, 0], ["Ni", "2e", 0, 0.5, 0.5], ["Pt", "1c", 0.5, 0.5, 0]], "relaxed_in": "r²SCAN", "starting_structure": "a calculated one from the Alexandria database"}, "values": {"sites": {"Fe": {"Vzz_1e21_V_per_m2": 2.71, "asymmetry": 0.0}, "Ni": {"Vzz_1e21_V_per_m2": -1.83, "asymmetry": 0.05, "isotope": "61Ni", "quadrupole_coupling_size_MHz": 7.15, "highest_NQR_line_MHz": 3.58}, "Pt": {"Vzz_1e21_V_per_m2": 0.16, "asymmetry": 0.0, "Vzz_axis": "along c"}}}, "ground_state": {"method": "r²SCAN", "program": "our DFT code", "energy_above_hull_meV_per_atom": 0, "magnetic_order": "ferromagnetic"}, "notes_on_the_results": {"notes": ["By Löwdin's projections in our DFT code, Pt's d orbitals hold 9.08 electrons, and dxy + dx²−y² − (dxz + dyz)/2 − dz² is +0.01, with z along the axis of Vzz. These counts move charge from anions to cations, so they compare only between sites with like neighbours, and to about 0.03 electron. A positive imbalance makes Vzz more positive, but uneven p orbitals, which aren't counted, often outweigh it.", "The gradient at Pt is what is left of large parts that cancel.", "The gradient at Ni is less sure than the known error says. In our repeats of gradients over 0.3 × 10²¹ V/m² that passed our other checks, our DFT code's and VASP's sizes differed by over a quarter at 17 of 48 sites of Ni, against 4% of the sites of most other elements.", "At Fe and Ni, a coarser mesh of k-points may change the gradient by up to a quarter, or by 0.04 × 10²¹ V/m² where it is small."]}, "run_times": {"this_property": ["Our DFT code, r²SCAN single point with electric field gradients (4 atoms, 20,328 k-points, spin-polarised): 93 s on 16 vCPUs (Intel Xeon).", "Our DFT code, r²SCAN single point with electric field gradients on a coarser k-mesh as a check (4 atoms, 7,680 k-points, spin-polarised): 2.5 min on 4 vCPUs (Intel Xeon).", "Our DFT code, r²SCAN single point (4 atoms, 4,312 k-points, spin-polarised): 1.9 min on 4 vCPUs (AMD EPYC).", "Together these used 43 vCPU-minutes."]}}